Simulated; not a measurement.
{"formula": "SrMg3Pd2", "space_group": "P6/mmm", "property": "Bader charges", "method": {"name": "r²SCAN, with Bader's analysis of the density", "program": "our DFT code", "known_error": "In our tests on over 100 crystals, our DFT code's and VASP's mean charges of an element differed by 0.01 e in the median, and by about 0.3 e at most, in perchlorates, where our DFT code's match a calculation with all the electrons."}, "notes": ["A Bader charge is not an oxidation state: in a salt it's usually smaller, and in an alloy it also counts how the atoms share the space.", "Our own script averages the atoms' charges, and gives any maximum of the density on a bond between two like atoms of a non-metal or metalloid to those atoms.", "Electrons between the atoms, as in an electride, count as an atom's unless the density has a maximum there."], "structure": {"cell": {"a": 10.177, "c": 4.4}, "sites": [["Sr", "1a", 0, 0, 0], ["Sr", "2d", "1/3", "2/3", 0.5], ["Mg", "3f", 0.5, 0, 0], ["Mg", "6k", 0.2945, 0, 0.5], ["Pd", "6l", 0.1826, 0.3652, 0]], "relaxed_in": "r²SCAN", "starting_structure": "a calculated one from the Alexandria database"}, "values": {"mean_charges_e": {"Sr": 1.34, "Mg": 1.3, "Pd": -2.62}, "mean_basin_volumes_Å3": {"Sr": 20.6, "Mg": 9.5, "Pd": 41.2}}, "ground_state": {"method": "r²SCAN", "program": "our DFT code", "energy_above_hull_meV_per_atom": 10, "magnetic_order": "none"}, "run_times": {"this_property": ["Our DFT code, r²SCAN single point with Bader charges (18 atoms, 275 k-points): 52 s on 4 vCPUs (AMD EPYC)."]}}